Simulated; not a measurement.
{"formula": "C12H9F3N2Si", "space_group": "P-1", "property": "relaxed structure and formation energy", "method": {"name": "r²SCAN+rVV10", "program": "dft", "known_error": "On molecular and organic crystals with hydrogen in our tests, none with a Hubbard U, it put 14 formation energies 0.1 eV per atom below their measured enthalpies, and made volumes 5% too small, on average. Its competing phases and elements may have used any of our builds. Put on one zero, their energies agreed within 0.13 meV per atom in nine of ten, but about one magnetic run in fifty ended in another state."}, "notes": ["The hull is built from a list of measured and predicted phases of these elements, in the same method. Most of those were relaxed by a learned potential and then loosely by DFT, which in a few left the potential's cell as it was.", "The formation energy leaves out zero-point energy, which matters with so much hydrogen.", "The cohesive energy is relative to free atoms, and not to free molecules.", "An organic compound can lie far above the hull and still keep, since its bonds change only over high barriers.", "The groups are judged by their atoms' distances, and leave out bonds to metals.", "A label such as N1 counts that element's sites, in the structure's order.", "The formation energy is relative to N₂ molecules, H₂ molecules, diamond Si, graphite and F₂ molecules.", "Our list of phases has no other structure of this formula, so none was compared."], "caution": "Some of these results are doubtful; see the notes after them.", "structure": {"cell": {"a": 7.782, "b": 8.293, "c": 9, "alpha": 78.97, "beta": 70.71, "gamma": 84.13}, "sites": [["N", "2i", 0.1133, 0.3303, 0.1336], ["N", "2i", 0.1666, 0.4727, 0.1198], ["H", "2i", 0.08, 0.4269, 0.4066], ["H", "2i", 0.0916, 0.9244, 0.8025], ["H", "2i", 0.1168, 0.697, 0.3242], ["H", "2i", 0.2943, 0.0418, 0.5382], ["H", "2i", 0.3073, 0.9282, 0.2975], ["H", "2i", 0.3118, 0.7612, 0.0248], ["H", "2i", 0.3736, 0.3275, 0.4458], ["H", "2i", 0.5083, 0.3932, 0.6184], ["H", "2i", 0.4698, 0.1435, 0.2433], ["Si", "2i", 0.2374, 0.2148, 0.9225], ["C", "2i", -0.0021, 0.7383, 0.7137], ["C", "2i", 0.0048, 0.674, 0.5785], ["C", "2i", 0.0988, 0.8737, 0.6984], ["C", "2i", 0.1145, 0.7436, 0.4297], ["C", "2i", 0.2126, 0.9396, 0.5485], ["C", "2i", 0.2206, 0.8755, 0.4146], ["C", "2i", 0.2878, 0.5261, 0.9676], ["C", "2i", 0.3394, 0.4192, 0.8557], ["C", "2i", 0.3559, 0.6823, 0.935], ["C", "2i", 0.4626, 0.4737, 0.7068], ["C", "2i", 0.4781, 0.7344, 0.7847], ["C", "2i", 0.469, 0.369, 0.3287], ["F", "2i", 0.0344, 0.1901, 0.9278], ["F", "2i", 0.3048, 0.0752, 0.0429], ["F", "2i", 0.3403, 0.1365, 0.7614]], "relaxed_in": "r²SCAN+rVV10", "before_relaxation": {"source": "a measured one from the Crystallography Open Database", "space_group": "P-1", "cell": {"a": 8.235, "b": 8.517, "c": 9.231, "alpha": 78.24, "beta": 70.6, "gamma": 85.02}, "sites": [["N", "2i", 0.1133, 0.3293, 0.1364], ["N", "2i", 0.1658, 0.4675, 0.1236], ["H", "2i", 0.0473, 0.4148, 0.4089], ["H", "2i", 0.0792, 0.9151, 0.7849], ["H", "2i", 0.1349, 0.7009, 0.3502], ["H", "2i", 0.2686, 0.0244, 0.5439], ["H", "2i", 0.2973, 0.9173, 0.3283], ["H", "2i", 0.3141, 0.738, 0.0169], ["H", "2i", 0.4057, 0.3296, 0.4119], ["H", "2i", 0.4868, 0.4162, 0.6414], ["H", "2i", 0.4895, 0.1696, 0.2266], ["Si", "2i", 0.2404, 0.2195, 0.9159], ["C", "2i", 0.0006, 0.7368, 0.7125], ["C", "2i", 0.0161, 0.6739, 0.582], ["C", "2i", 0.0924, 0.8698, 0.698], ["C", "2i", 0.1256, 0.7426, 0.4384], ["C", "2i", 0.2044, 0.9361, 0.5534], ["C", "2i", 0.2212, 0.8727, 0.4249], ["C", "2i", 0.284, 0.5217, 0.9726], ["C", "2i", 0.3328, 0.421, 0.8624], ["C", "2i", 0.3487, 0.6736, 0.9414], ["C", "2i", 0.4509, 0.4798, 0.7176], ["C", "2i", 0.4657, 0.7284, 0.7962], ["C", "2i", 0.4842, 0.3675, 0.3143], ["F", "2i", 0.0496, 0.1981, 0.9242], ["F", "2i", 0.297, 0.0849, 0.0353], ["F", "2i", 0.3375, 0.1509, 0.7596]]}}, "values": {"formation_energy_eV_per_atom": -0.415, "energy_above_hull_meV_per_atom": 273, "cohesive_energy_eV_per_atom": 5.25, "band_gap_eV": 1.75, "gap_is_direct": false, "least_direct_gap_eV": 1.84, "density_g_per_cm3": 1.65, "volume_Å3_per_atom": 9.95, "magnetic_order": "none", "covalent_groups_of_non_metals_per_formula_unit": {"C12H9F3N2Si": 1}, "dimensions_of_bonding": 0, "is_polar": false, "nearest_neighbours_Å": {"H–C": 1.08, "N–N": 1.26, "C–C": 1.38, "Si–F": 1.6}, "neighbours": {"N1": "1 N at 1.26 Å, 1 C at 1.41 Å (N–N–C 116°) and 1 Si at 2.18 Å", "N2": "1 N at 1.26 Å and 1 C at 1.40 Å (N–N–C 112°)", "H1, H2, H3, H4, H5, H6, H7, H8 and H9": "1 C at 1.08 to 1.09 Å", "Si": "3 F (2 at 1.60 and 1 at 1.63 Å), 1 C at 1.85 Å and 1 N at 2.18 Å [SiF₃CN trigonal bipyramid]", "C1 and C7": "2 C at 1.39 to 1.40 Å and 1 N at 1.40 to 1.41 Å", "C2, C3, C4, C5, C6, C9, C10, C11 and C12": "1 H at 1.08 to 1.09 Å and 2 C at 1.38 to 1.40 Å (C–C–C 118 to 121°)", "C8": "2 C at 1.39 and 1.40 Å (118° apart) and 1 Si at 1.85 Å", "F1, F2 and F3": "1 Si at 1.60 to 1.63 Å"}, "lowest_mixture_of_other_formulas": [{"formula": "C", "share_of_atoms": 0.407}, {"formula": "Si(NH3)2F4", "space_group": "P2_1/c", "share_of_atoms": 0.331, "formation_energy_eV_per_atom": -1.666, "structure_is_from": "the Materials Project"}, {"formula": "CH4", "space_group": "I-43m", "share_of_atoms": 0.185, "formation_energy_eV_per_atom": -0.258, "structure_is_from": "the Materials Project"}, {"formula": "Si(NH3)2F4·2NH3", "space_group": "Cmce", "share_of_atoms": 0.049, "formation_energy_eV_per_atom": -1.173, "structure_is_from": "the Materials Project"}, {"formula": "Si2N3H", "space_group": "Cmc2_1", "share_of_atoms": 0.028, "formation_energy_eV_per_atom": -1.14, "structure_is_from": "Alexandria"}], "energy_above_that_mixture_meV_per_atom": 273}, "measured": ["Measured at an unlisted temperature: a = 8.235 Å, b = 8.517 Å, c = 9.231 Å, α = 78.24°, β = 70.60° and γ = 85.02° (Journal of the American Chemical Society, 2006; COD 4110614). The relaxed volume is 10.1% smaller. In the measured cell, the relaxed fractional coordinates put every atom but H within 0.16 Å of its measured place, and every H within 0.34 Å. A measured place of H is often rough, above all where it was found with X-rays, which hardly see H and put it too near the atom that it is bonded to."], "notes_on_the_results": {"notes": ["DFT reaches this structure both by itself and after a learned potential has taken the relaxation's first steps. No distortion of lower symmetry was looked for, except any that an order of spins or orbitals brings, so the crystal may be unstable against one.", "Its volume ends 10% smaller than in the measured structure from which it began. The calculation leaves out thermal and zero-point expansion.", "The strongest bonds, judged by their lengths, form separate H₉SiC₁₂N₂F₃ groups, and the shortest contact between those is H–H at 2.18 Å. Between atoms other than H it is C–F at 3.04 Å.", "No moments survive from a start with parallel spins.", "The band gap is indirect, from the zone-boundary point k = (0, 0.5, 0) to the zone-boundary point k = (0.5, 0, 0). The least direct gap lies at the zone-boundary point k = (0.5, 0.5, 0.5). Here k is in the reciprocal axes of the conventional cell.", "In our tests on crystals of molecules, so narrow a gap in r²SCAN+rVV10 was typically 25 to 40% narrower than HSE06's, which may itself be too narrow."]}, "run_times": {"relaxation_and_ground_state": ["The learned potential PET-MAD, first guess at the structure, which DFT may not use (54 atoms): 35 s on 4 vCPUs (AMD EPYC).", "r²SCAN+rVV10 single point, 2 runs (54 atoms, 18 k-points, spin-polarised): 25 s each on 16 vCPUs (Intel Xeon).", "r²SCAN+rVV10 relaxation, 5 runs (54 atoms): from 17 s (12 k-points, 9 steps) to 63 s (18 k-points, 16 steps) on 16 vCPUs (Intel Xeon), summing to 3.0 min.", "r²SCAN+rVV10 single point with band energies, 2 runs (54 atoms, 3×3×3 k-mesh): 27 s (bands at 53 k-points) and 39 s (bands at 85 k-points) on 16 vCPUs (Intel Xeon).", "Together these used 80 vCPU-minutes."]}}